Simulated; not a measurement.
{"formula": "Ca2ZnMoO6", "space_group": "P2_1/c", "property": "refractive index and optical absorption", "method": {"name": "r²SCAN by independent particles, moved to HSE06's gap, without excitons, local fields, phonons or spin–orbit coupling", "program": "dft", "known_error": "In our tests on 54 crystals with direct gaps over 1.2 eV, it missed the refractive index measured below the gap by 3% on average, while Abbe numbers were about a quarter too high, and absorption near the edge was often only half the measured."}, "notes": ["The onsets share the error of HSE06's gap. In our tests on 25 oxides of early transition metals to which it gave 2 to 4 eV, HSE06 missed the measured gap, mostly an edge of absorption, by 0.4 eV on average, and was usually too wide.", "Coordinates of k are in the reciprocal axes of the conventional cell.", "The remaining notes are on the crystal's structure and ground state.", "The gap in r²SCAN is typically 20 to 30% too narrow, by our tests."], "structure": {"cell": {"a": 5.393, "b": 5.59, "c": 9.36, "beta": 124.9}, "sites": [["Ca", "4e", 0.2341, 0.0569, 0.7476], ["Zn", "2a", 0, 0, 0], ["Mo", "2d", 0.5, 0, 0.5], ["O", "4e", 0.1667, 0.1906, 0.4546], ["O", "4e", 0.2618, 0.716, 0.4483], ["O", "4e", 0.3533, 0.03, 0.2599]], "relaxed_in": "r²SCAN", "starting_structure": "a calculated one from the Alexandria database"}, "values": {"refractive_index_at_long_wavelengths": 2.24, "electronic_permittivity": 5.0, "refractive_index_at_589_nm": 2.34, "refractive_index_at_589_nm_by_polarisation": {"at 11° from c": 2.32, "at 46° from a": 2.34, "along b": 2.35}, "birefringence_at_long_wavelengths": 0.031, "birefringence_at_589_nm": 0.038, "abbe_number": 16, "onset_of_direct_absorption_at_1_per_μm_eV": 3.82, "onset_above_band_gap_eV": 0.07, "onset_of_direct_absorption_at_10_per_μm_eV": 4.01, "direct_absorption_at_589_nm_per_μm": 0, "efficiency_of_an_ideal_solar_cell_0.5_μm_thick_by_direct_absorption_percent": 0.2}, "ground_state": {"method": "r²SCAN", "program": "dft", "energy_above_hull_meV_per_atom": 33, "magnetic_order": "none"}, "notes_on_the_results": {"notes": ["Every transition is moved up by 1.11 eV, which makes the least direct gap 3.78 eV, as in HSE06. The band gap in HSE06 is 3.76 eV, and without phonons nothing is absorbed between the two.", "The transition across r²SCAN's least direct gap, at the zone-boundary point k = (0.5, 0, 0), is weak: its Kane energy 2|p|²/m is 0.73 eV, as a mean over polarisations. The first transition at that point whose mean Kane energy is 1 eV or more lies 0.24 eV higher.", "Some polarisation reaches 1 per μm at 3.78 eV, and at 3.97 eV all of them do, a spread of 0.19 eV. The first polarisation lies perpendicular to the ab plane and the last along a, 86° apart.", "Up to 11 eV, the mean ε₂, smoothed, has peaks of 5.4 at 4.2 eV, 8.3 at 5.3 eV, 4.7 at 8.6 eV and 5.5 at 9.8 eV."]}, "run_times": {"this_property": ["HSE06 single point with band energies (20 atoms, 54 k-points, bands at 8 k-points): 39 s on 16 vCPUs (AMD EPYC).", "r²SCAN single point with independent-particle optics, 2 runs (20 atoms, 72 k-points): 19 s (1 k-point for the optics, 60 empty bands) and 6.0 min (84 empty bands) on 4 vCPUs (AMD EPYC).", "Together these used 36 vCPU-minutes."]}}